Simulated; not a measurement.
{"formula": "Cu2GaAsSe4", "space_group": "I-42m", "property": "refractive index and optical absorption", "method": {"name": "r²SCAN by independent particles, moved to HSE06's gap, without excitons, local fields, phonons or spin–orbit coupling", "program": "dft", "known_error": "In our tests on 54 crystals with direct gaps over 1.2 eV, it missed the refractive index measured below the gap by 3% on average, while Abbe numbers were about a quarter too high, and absorption near the edge was often only half the measured."}, "notes": ["Local fields, which are strong in a molecule or a molecular ion, would lower the index most along its bonds, and can halve the birefringence.", "The onsets share the error of HSE06's gap. In our tests on 80 compounds of Cu or Ag, HSE06 missed the measured gap by 0.35 eV on average, and was usually too narrow.", "The remaining notes are on the crystal's structure and ground state.", "r²SCAN puts Cu's and Ag's filled d levels too high, so such a compound's gap is typically 0.6 to 1.1 eV too narrow, and can close."], "values": {"refractive_index_at_long_wavelengths": 3.41, "electronic_permittivity": 11.7, "refractive_index_at_589_nm": 3.34, "refractive_index_at_589_nm_by_polarisation": {"across c": 3.19, "along c": 3.82}, "birefringence_at_long_wavelengths": 0.109, "birefringence_at_589_nm": 0.629, "abbe_number": null, "onset_of_direct_absorption_at_1_per_μm_eV": 1.13, "onset_above_band_gap_eV": 0.66, "onset_of_direct_absorption_at_10_per_μm_eV": 1.63, "direct_absorption_at_589_nm_per_μm": 40, "efficiency_of_an_ideal_solar_cell_0.5_μm_thick_by_direct_absorption_percent": 8.3}, "structure": {"cell": {"a": 5.71, "c": 11.322}, "sites": [["Cu", "4d", 0, 0.5, 0.25], ["Ga", "2a", 0, 0, 0], ["As", "2b", 0, 0, 0.5], ["Se", "8i", 0.2347, 0.2347, 0.1351]], "relaxed_in": "r²SCAN", "starting_structure": "a calculated one from the Alexandria database"}, "ground_state": {"method": "r²SCAN", "program": "dft", "energy_above_hull_meV_per_atom": 114, "magnetic_order": "none"}, "notes_on_the_results": {"notes": ["Every transition is moved up by 0.54 eV, which makes the least direct gap 1.09 eV, as in HSE06. The band gap in HSE06 is 0.48 eV, and without phonons nothing is absorbed between the two.", "The transition across r²SCAN's least direct gap, at Γ, is weak: its Kane energy 2|p|²/m is 0.13 eV, as a mean over polarisations (0.20 across c and 0.00 along c). That is summed over the 2 transitions within about 0.03 eV of the lowest. The first transition at that point whose mean Kane energy is 1 eV or more lies 1.39 eV higher.", "The polarisations' onsets lie close together: their spread, from where one reaches 1 per μm to where all do, is 0.03 eV.", "Up to 8 eV, the mean ε₂, smoothed by 0.1 eV, has peaks of 14 at 2.0 eV, 10 at 2.6 eV and 9.6 at 5.6 eV.", "Light of 589 nm lies above the direct gap, so the index there is the real part of a complex one, which we haven't tested and which can change fast with the wavelength. The mean index doesn't rise from 656 nm to 486, where it is 4.52 and 3.55, so it has no Abbe number.", "Sunlight (AM1.5G) offers 66.8 mA/cm² above the band gap of 0.48 eV, of which a film 500 nm thick on a mirror, with no reflection at its front, absorbs 42.6 by direct transitions. With only the radiative loss of a perfect absorber with that gap, a film's efficiency would be 8.3%. With so indirect a gap a real film also absorbs with a phonon's help, as silicon does, and could be far more efficient."]}, "run_times": {"this_property": ["HSE06 single point with band energies (8 atoms, 75 k-points, bands at 6 k-points): 32 s on 16 vCPUs (AMD EPYC).", "HSE06 single point (8 atoms, 75 k-points): 18 s on 16 vCPUs (AMD EPYC).", "r²SCAN single point with independent-particle optics (8 atoms, 200 k-points, 100-point k-mesh for the optics, 100 bands, k·p interpolation between the k-points): 40 s on 4 vCPUs (AMD EPYC).", "r²SCAN single point with independent-particle optics (8 atoms, 200 k-points, 1 k-point for the optics, 13 empty bands): 21 s on 4 vCPUs (AMD EPYC).", "Together these used 17 vCPU-minutes."]}}